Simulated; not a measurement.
{"formula": "CuPN2", "space_group": "I-42d", "property": "point defect", "of": {"defect": "S on N's site"}, "method": {"name": "r²SCAN supercell at one k-point, searched from several starting structures in PBEsol, corrected for its size, and set against HSE06's band edges", "program": "VASP 6.6.1, with our DFT code for the band edges and the permittivity, and pydefect 0.10.1 for the correction", "known_error": "Twenty donors' levels were 0.15 eV from measured ones on average, but the seven deeper than 0.1 eV were 0.4 off and the worst 1.4; formation energies were 0.5 eV off for Schottky and Frenkel pairs, nearly all in halides, and a like calculation of neutral oxygen vacancies was 0.8 eV off."}, "notes": ["Charges from +1 to −1 were calculated, in a supercell of 96 atoms whose images lie 9.9 Å apart. There, at one mean-value k-point, away from Γ, VASP relaxed nine defect structures with PBEsol, and then, with r²SCAN, the best at each charge that the defect held. A relaxation stops, often at its first step in the second functional, once it is predicted to gain under 4 meV more in the first or 8 meV in the second, and that gain is counted. One that runs out of steps may have up to 50 meV left. The size correction (after Kumagai and Oba) uses a static permittivity of 10.3 to 10.4 by axis.", "Aligned by the mean electrostatic potential, HSE06's valence-band top lies 1.15 eV below r²SCAN's, and its conduction-band bottom 0.01 eV below r²SCAN's, whose gap is 2.14 eV with the supercell's settings. Unless it is said below, a deep level stays put while those edges move, so its depth changes by that edge's shift.", "The remaining notes are on the crystal's structure and ground state.", "The gap in r²SCAN is typically 20 to 30% too narrow, by our tests."], "caution": "Some of these results are doubtful; see the notes after them.", "structure": {"cell": {"a": 4.461, "c": 7.692}, "sites": [["Cu", "4a", 0, 0, 0], ["P", "4b", 0, 0, 0.5], ["N", "8d", 0.3341, 0.25, 0.125]], "relaxed_in": "r²SCAN", "starting_structure": "a calculated one from the Materials Project"}, "values": {"host_band_gap_eV": 3.29, "stable_charges": [1, -1], "transition_levels": [{"charges": "+1/-1", "above_valence_band_eV": 2.48, "below_conduction_band_eV": 0.8}], "formation_energy_with_fermi_level_at_valence_band_top_eV": {"+1": 1.48, "0": 4.17, "-1": 6.45}, "formation_energy_with_fermi_level_in_mid_gap_eV": 3.13, "growth_for_these_energies": {"chemical_potentials_from_elements_at_0_K_eV": {"S": -0.67, "N": 0.0}, "in_equilibrium_with": ["the phases into which the crystal would decompose, in its place", "elemental Cu", "solid P₃N₅ from the Materials Project", "solid Cu₃S₂ (structure by analogy)"]}, "capture_of_a_carrier": {"charge_before": -1, "captures": "hole", "zero_phonon_line_eV": 2.28, "relaxation_energy_eV": 0.51, "mean_phonon_energy_meV": 59, "huang_rhys_factor": null, "classical_barrier_to_nonradiative_capture_eV": 1.54, "emission_peak_if_radiative_eV": 1.77, "emission_width_at_300_K_eV": 0.45}}, "ground_state": {"method": "r²SCAN", "program": "our DFT code", "energy_above_hull_meV_per_atom": 16, "magnetic_order": "none"}, "notes_on_the_results": {"notes": ["The level (+1/−1) takes more than one electron at once (negative U), and there the charge 0 lies 0.21 eV higher.", "At a charge of +1, it has 2 P at 2.07 Å and 2 Cu at 2.15 Å, where N had 2 P at 1.65 Å and 2 Cu at 2.09 Å, and lies 0.3 Å off the site. At a charge of −1, it has 1 P at 1.95 Å and 2 Cu at 2.15 to 2.18 Å, where N had 2 P at 1.65 Å and 2 Cu at 2.09 Å (of which 1 P is now 2.77 Å away), and one P atom has moved 1.1 Å away from the defect's site.", "By these energies the crystal can't form from N₂ at 1000 K and 1 bar (−1.03 eV for N), so, of the growths that its competing phases allow, the one that needs the least of that gas is taken, whether or not it is the best. These energies put the crystal 14 meV per atom above its competing phases of other formulas, which is within the functional's error, so it is taken as level with them, which narrows the chemical potentials' range or fixes them.", "At a charge of −1 the defect can capture a hole from the valence-band top, which frees 2.28 eV. The atoms then move, by 7.6 amu^½ Å in mass-weighted distance, and give 0.51 eV to phonons, so the emission peaks at 1.77 eV. Of that relaxation, 0.11 eV is the correction for the cell's size, mostly for the ions' polarisation beyond it. The motion and its forces are only those within the cell. By the forces that set off that motion, the phonons' mean energy is 59 meV, and so the Huang–Rhys factor is 8.6. That makes the band 0.41 eV wide at half its height in the cold, and 0.45 eV at 300 K. The two states' parabolas cross 1.5 eV up, which is the classical barrier to capture without light. Any error in HSE06's gap passes into these energies. This capture is at the level (0/−1), 2.28 eV above the valence-band top and 1.01 eV below the conduction-band bottom. That isn't among the levels above, since the state at a charge of 0 misses being stable by 0.21 eV where it comes nearest. In that state, with one unpaired electron and 57% of the atoms' spin on one Cu, one P and one N, it has 2 P at 2.00 to 2.37 Å and 2 Cu at 2.15 Å, where N had 2 P at 1.65 Å and 2 Cu at 2.09 Å, and one P atom has moved 0.7 Å away from the defect's site. Stiff modes rule the phonons' mean energy, and far softer ones the atoms' motion, so that Huang–Rhys factor can't be trusted. In our tests in GaN, this method's emission peaks were 0.15 to 0.9 eV too low.", "Only the nearest neighbours are listed, so longer bonds may be left out. HSE06 often makes so wide a gap too narrow, by a few tenths of an eV or, in the widest, by over 2 eV, so levels may lie further from one edge or both than is given, and one just inside the true gap may be missed. The edges' error also passes into the formation energies of charged states, and of those with a shallow or localised carrier."]}, "run_times": {"this_property": ["Our DFT code, r²SCAN single point (8 atoms, 5×5×5 k-mesh): 5 s on 4 vCPUs (AMD EPYC).", "Our DFT code, HSE06 single point with band energies (8 atoms, 5×5×5 k-mesh, bands at 2 k-points): 12 s on 16 vCPUs (AMD EPYC).", "Our DFT code, r²SCAN single point with band energies (8 atoms, 245 k-points, bands at 4 k-points): 7 s on 4 vCPUs (AMD EPYC).", "Our DFT code, r²SCAN DFPT Γ-point phonons, permittivity and Born charges with their ground state (8 atoms, 200 k-points, further k-points of its own for the field's response): 14 s on 16 vCPUs (AMD EPYC).", "pydefect, finite-size charge corrections, 12 runs: 2 to 5 s each on 4 vCPUs (AMD EPYC), summing to 39 s.", "Its runs, timed or not, include those on the perfect crystal, and any on an element, but not those behind its hull of competing phases."]}}